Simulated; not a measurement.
{"formula": "Cu2SO4", "space_group": "C2/c", "property": "electric field gradients and quadrupole couplings", "method": {"name": "r²SCAN", "program": "dft", "known_error": "In our tests on 74 crystals, 83 quadrupole couplings of various elements lay typically 10% from the measured ones, and within 25% four times in five, though small ones can be far off."}, "notes": ["The gradients are for atoms at rest. Vzz is the tensor's principal value of largest size. A coupling is the size of eQVzz/h, for the isotope's tabulated quadrupole moment Q (Stone, IAEA, INDC(NDS)-0833, 2021). A site's number counts its element's sites in the structure's order.", "The remaining notes are on the crystal's structure and ground state.", "r²SCAN binds monovalent Cu in oxides too weakly against divalent Cu and the metal, by about 0.1 eV for each Cu atom in our test against measurement. So it makes Cu₂O unstable against CuO and Cu, though the real one is stable.", "r²SCAN puts Cu's and Ag's filled d levels too high, so such a compound's gap is typically 0.8 to 1.5 eV too narrow, and can close."], "values": {"sites": {"Cu": {"Vzz_1e21_V_per_m2": -5.83, "asymmetry": 0.17, "Vzz_axis": "towards a neighbouring O", "isotope": "63Cu", "quadrupole_coupling_size_MHz": 31.0, "highest_NQR_line_MHz": 15.6}, "S": {"Vzz_1e21_V_per_m2": -0.8, "asymmetry": 0.3, "isotope": "33S", "quadrupole_coupling_size_MHz": 1.34, "highest_NQR_line_MHz": 0.68}, "O1": {"Vzz_1e21_V_per_m2": 13.9, "asymmetry": 0.3, "isotope": "17O", "quadrupole_coupling_size_MHz": 8.61, "highest_NQR_line_MHz": 2.54}, "O2": {"Vzz_1e21_V_per_m2": 13.6, "asymmetry": 0.4, "isotope": "17O", "quadrupole_coupling_size_MHz": 8.39, "highest_NQR_line_MHz": 2.44}}}, "structure": {"cell": {"a": 9.125, "b": 4.644, "c": 9.672, "beta": 117.71}, "sites": [["Cu", "8f", 0.2298, 0.047, 0.083], ["S", "4e", 0, 0.9446, 0.25], ["O", "8f", 0.0783, 0.1337, 0.39], ["O", "8f", 0.1266, 0.238, 0.7353]], "relaxed_in": "r²SCAN", "starting_structure": "a calculated one from the Open Quantum Materials Database"}, "ground_state": {"method": "r²SCAN", "program": "dft", "energy_above_hull_meV_per_atom": 101, "magnetic_order": "none"}, "notes_on_the_results": {"notes": ["By Löwdin's projections, Cu's d orbitals hold 9.77 electrons, and dxy + dx²−y² − (dxz + dyz)/2 − dz² is +0.19, with z along the axis of Vzz. These counts move charge from anions to cations, so they compare only between sites with like neighbours, and to about 0.03 electron. A positive imbalance makes Vzz more positive, but uneven p orbitals, which aren't counted, often outweigh it.", "The remaining notes are on the crystal's structure and ground state.", "Another structure of this formula, one from the Materials Project in space group Fddd, lies 27 meV per atom below the crystal."]}, "run_times": {"this_property": ["r²SCAN single point with electric field gradients (14 atoms, 240 k-points): 11 s on 16 vCPUs (AMD EPYC).", "r²SCAN single point (14 atoms, 240 k-points): 10 s on 16 vCPUs (AMD EPYC).", "Together these used 5.6 vCPU-minutes."]}}